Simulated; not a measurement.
{"material": "amorphous Al₇₃B₁₅Ca₁₂ oxide", "family": "silicate glasses and oxynitrides", "design": {"base": "Al", "second": "B", "second_percent": 15, "third": "Ca", "third_percent": 12, "fourth": null, "fourth_percent": 0, "nitrogen": 0}, "nominal_atomic_percent": {"Al": 29.92, "B": 6.15, "Ca": 4.92, "O": 59.02}, "method": "One cell of this glass, which learned potentials quenched from the melt and DFT then relaxed. One cell's values scatter about the glass's. Springs kept the hot anions from pairing. So fast a quench leaves more disorder than a real glass has, and the composition may really crystallise or unmix. VASP then calculated the cells in r²SCAN+rVV10 at one k-point, without spin. A cell counts as relaxed if no force is over 0.15 eV/Å. A learned potential proposes how the ions follow a strain or a field, and directions in which it slides are pinned. That can leave one cell's modulus a fifth too high. The moduli are Voigt's averages, an upper bound. Neighbours are counted within 1.32 times the cation's usual distance to its three nearest anions, and their means are over the cations. The mean bond length averages each kind of bond's median. The formation energy is from the elements' crystals and molecules, whose runs had their own cutoff and k-meshes, with no correction. The electrons' responses are plain r²SCAN's. The spectrum is of independent electrons on a finer mesh, with the empty bands raised by HSE06's shift. Tauc's line is fitted where α is 30,000 to 200,000 per cm, and no gap is given where it ends well below the cells' lowest transitions. The index is at 633 nm, from ε∞ in a finite field, with that spectrum's dispersion.", "check_against_measurements": {"summary": "Against measurements on dense films and bulk glasses of oxides and oxynitrides, this method's mean error, and its root-mean-square error in a change, were: density 1% low and 5% (45 cases); Young's modulus 18% low and 21% (29 cases); index 1% high and 3% (34 cases); dielectric constant κ 3% low and 37% (76 cases); Tauc gap 13% low and 23% (31 cases, and 1 with no value). Over amorphous materials of all sorts, they were 1% high and 2% for 50 bond lengths, and 1% high and 13% for 53 coordination numbers. No formation energy or thermal conductivity was compared.", "properties": {"density": {"bar": "met", "least_change_taken_as_resolved": "12%"}, "Young's modulus": {"bar": "missed, with an error in a change of 21% (23% among films), against a bar of 11% and 64% for predicting no change", "least_change_taken_as_resolved": "26%"}, "refractive index": {"bar": "missed, with an error in a change of 4.1% among films, against a bar of 3.5% and 19% for predicting no change", "least_change_taken_as_resolved": "7%"}, "dielectric constant κ": {"bar": "missed, with an error in a change of 37% (45% among films), against a bar of 15% and 90% for predicting no change", "least_change_taken_as_resolved": "45%"}, "Tauc gap": {"bar": "missed, with an error in a change of 23%, against a bar of 9% and 39% for predicting no change", "least_change_taken_as_resolved": "26%"}, "mean bond length": {"bar": "missed, with an error in a change of 2.7% among films, against a bar of 2% and 22% for predicting no change", "least_change_taken_as_resolved": "4%"}, "mean coordination number": {"bar": "missed, with an error in a change of 13% (15% among films), against a bar of 10% and 69% for predicting no change", "least_change_taken_as_resolved": "17%"}}}, "atoms_in_the_cell": {"Al": 29, "B": 7, "Ca": 4, "O": 58}, "density_g_per_cm3": 2.954, "youngs_modulus_gpa": 112.367, "mean_coordination": 4.475, "mean_bond_length_angstrom": 1.85, "formation_energy_ev_per_atom": -3.127, "bulk_modulus_gpa": 83.124, "shear_modulus_gpa": 44.076, "failures": [], "structure_from_the_learned_potential": {"cubic_cell_side_angstrom": 10.321, "positions_angstrom": {"Al": [[1.291, 7.507, 4.324], [7.104, 6.137, 7.215], [7.895, 7.5, 5.061], [5.841, 3.442, 7.419], [2.741, 1.756, 0.522], [10.12, 8.363, 1.539], [7.055, 4.301, 1.767], [0.868, 2.075, 5.282], [8.593, 8.816, 7.891], [1.804, 7.869, 7.11], [0.037, 9.936, 4.691], [6.116, 0.242, 7.86], [8.039, 6.824, 10.109], [5.03, 6.785, 9.748], [8.729, 2.087, 2.346], [6.641, 2.188, 10.199], [10.122, 5.13, 0.95], [3.658, 1.925, 6.7], [7.462, 9.909, 0.417], [1.369, 4.553, 3.718], [8.651, 4.033, 9.155], [3.015, 1.128, 3.481], [9.753, 4.958, 5.484], [4.954, 7.735, 6.73], [4.495, 9.314, 1.239], [6.273, 7.275, 2.194], [3.679, 9.73, 8.947], [7.917, 9.577, 3.254], [6.824, 4.631, 4.384]], "B": [[0.237, 5.414, 8.174], [0.912, 8.929, 9.287], [4.199, 3.329, 4.801], [0.05, 2.206, 0.177], [3.96, 7.783, 3.629], [3.932, 4.262, 9.651], [5.131, 9.781, 3.881]], "Ca": [[0.809, 1.185, 8.041], [3.995, 4.236, 2.065], [2.678, 4.951, 6.621], [7.772, 1.172, 5.514]], "O": [[4.313, 8.348, 10.036], [1.058, 5.102, 2.134], [7.771, 1.378, 0.996], [8.773, 9.087, 4.848], [5.627, 1.689, 6.991], [8.926, 0.814, 3.529], [2.954, 4.086, 4.275], [6.273, 7.044, 5.753], [4.334, 3.606, 6.217], [3.991, 5.487, 10.291], [7.82, 3.425, 3.155], [0.086, 4.988, 9.473], [7.988, 5.691, 8.744], [8.739, 9.403, 1.611], [4.573, 8.669, 4.553], [4.588, 4.056, 8.499], [10.214, 9.267, 8.422], [6.242, 9.2, 1.479], [4.207, 10.231, 2.899], [5.856, 3.348, 0.934], [5.334, 3.645, 4.072], [8.417, 4.512, 0.657], [1.08, 8.626, 5.686], [7.141, 3.11, 8.743], [7.385, 7.857, 3.367], [0.839, 5.885, 4.888], [8.446, 7.385, 6.864], [6.354, 10.276, 4.075], [6.872, 4.471, 6.355], [5.634, 6.722, 8.105], [2.874, 2.216, 2.189], [7.909, 8.526, 9.522], [8.363, 5.7, 4.751], [3.852, 1.811, 4.86], [9.644, 2.514, 9.372], [3.642, 0.262, 0.279], [6.27, 0.543, 9.583], [2.119, 8.872, 8.544], [4.912, 9.308, 7.584], [1.918, 2.608, 6.571], [0.127, 3.528, 4.578], [1.437, 0.766, 4.17], [3.192, 0.892, 8.039], [9.895, 4.627, 7.226], [6.452, 6.651, 0.529], [2.894, 7.063, 3.896], [10.047, 0.952, 5.988], [6.341, 5.546, 2.811], [0.923, 8.727, 0.267], [9.43, 6.813, 0.944], [3.315, 7.151, 6.656], [10.116, 2.715, 1.426], [1.119, 1.369, 10.297], [4.51, 7.688, 2.36], [1.05, 6.417, 7.789], [3.136, 3.323, 10.207], [0.476, 8.51, 3.165], [7.67, 10.135, 7.267]]}}, "structure_relaxed_by_dft": {"cubic_cell_side_angstrom": 10.304, "positions_angstrom": {"Al": [[1.282, 7.493, 4.32], [7.097, 6.126, 7.2], [7.886, 7.488, 5.044], [5.836, 3.438, 7.398], [2.731, 1.753, 0.528], [10.105, 8.348, 1.541], [7.029, 4.304, 1.756], [0.863, 2.07, 5.274], [8.585, 8.804, 7.871], [1.8, 7.858, 7.107], [0.039, 9.917, 4.685], [6.106, 0.239, 7.836], [8.027, 6.818, 10.085], [5.026, 6.776, 9.725], [8.712, 2.088, 2.348], [6.61, 2.183, 10.183], [10.105, 5.12, 0.954], [3.663, 1.924, 6.691], [7.451, 9.898, 0.415], [1.364, 4.548, 3.714], [8.632, 4.021, 9.147], [3.012, 1.123, 3.477], [9.73, 4.948, 5.478], [4.941, 7.718, 6.701], [4.49, 9.302, 1.24], [6.266, 7.271, 2.182], [3.687, 9.714, 8.939], [7.911, 9.564, 3.248], [6.82, 4.62, 4.369]], "B": [[0.235, 5.401, 8.171], [0.92, 8.913, 9.282], [4.195, 3.328, 4.787], [0.044, 2.192, 0.176], [3.953, 7.766, 3.63], [3.916, 4.247, 9.634], [5.126, 9.768, 3.89]], "Ca": [[0.822, 1.184, 8.028], [3.969, 4.252, 2.056], [2.676, 4.942, 6.609], [7.764, 1.179, 5.506]], "O": [[4.316, 8.337, 10.02], [1.065, 5.099, 2.13], [7.748, 1.384, 0.996], [8.764, 9.069, 4.845], [5.623, 1.685, 6.967], [8.911, 0.818, 3.529], [2.946, 4.083, 4.268], [6.263, 7.027, 5.734], [4.336, 3.611, 6.203], [3.982, 5.48, 10.263], [7.802, 3.428, 3.148], [0.085, 4.968, 9.469], [7.981, 5.68, 8.725], [8.73, 9.398, 1.605], [4.566, 8.653, 4.563], [4.576, 4.01, 8.488], [10.2, 9.244, 8.414], [6.238, 9.182, 1.475], [4.201, 10.211, 2.901], [5.827, 3.35, 0.926], [5.328, 3.641, 4.055], [8.395, 4.504, 0.657], [1.081, 8.616, 5.681], [7.123, 3.103, 8.729], [7.381, 7.845, 3.354], [0.833, 5.874, 4.886], [8.432, 7.372, 6.848], [6.35, 10.263, 4.077], [6.874, 4.461, 6.334], [5.622, 6.703, 8.082], [2.871, 2.219, 2.191], [7.891, 8.517, 9.5], [8.352, 5.695, 4.728], [3.846, 1.805, 4.855], [9.625, 2.501, 9.347], [3.631, 0.261, 0.289], [6.25, 0.539, 9.561], [2.127, 8.87, 8.532], [4.908, 9.286, 7.563], [1.919, 2.601, 6.56], [0.122, 3.52, 4.569], [1.433, 0.762, 4.165], [3.21, 0.9, 8.037], [9.885, 4.607, 7.213], [6.443, 6.635, 0.521], [2.882, 7.049, 3.891], [10.029, 0.95, 5.988], [6.326, 5.546, 2.805], [0.933, 8.71, 0.28], [9.407, 6.803, 0.945], [3.305, 7.132, 6.646], [10.097, 2.712, 1.427], [1.114, 1.349, 10.289], [4.507, 7.676, 2.362], [1.044, 6.411, 7.788], [3.099, 3.321, 10.193], [0.47, 8.503, 3.167], [7.662, 10.123, 7.25]]}}, "run_times": ["melt and quench on the learned potential PET-MAD-S 1.6 (with VASP's single points, to correct its pressure), 6 runs (98 to 100 atoms): 6,062 to 6,881 s each on 4 vCPUs (AMD EPYC).", "r²SCAN+rVV10 relaxation in VASP, 6 runs (98 to 100 atoms): 264 to 755 s each on 16 vCPUs (AMD EPYC, Intel Xeon).", "r²SCAN response to a field in VASP, 4 runs (100 atoms): 774 to 1,437 s each on 16 vCPUs (AMD EPYC).", "r²SCAN+rVV10 force constants in VASP, 4 runs (100 atoms): 456 to 1,082 s each on 16 vCPUs (AMD EPYC, Intel Xeon).", "r²SCAN+rVV10 elastic constants in VASP, 6 runs (98 to 100 atoms): 641 to 942 s each on 16 vCPUs (AMD EPYC, Intel Xeon).", "HSE06 levels in VASP, 4 runs (100 atoms): 110 to 175 s each on 16 vCPUs (AMD EPYC, Intel Xeon).", "r²SCAN optical spectrum in VASP, 4 runs (100 atoms): 367 to 628 s each on 16 vCPUs (AMD EPYC, Intel Xeon)."]}